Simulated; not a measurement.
{"formula": "CaY3Rh8", "space_group": "R3m", "property": "optical response and colour of a metal", "method": {"name": "r²SCAN", "program": "dft", "known_error": "In our tests on 21 metals, its reflectance near 633 nm missed the measured one by 4 percentage points in the median, but by 19 to 28 in copper, TiN and AuAl₂, and in an earlier test by 38 in VN."}, "notes": ["The spectrum is that of independent particles, without local fields or spin–orbit coupling. The free electrons' damping isn't calculated, but taken as 0.1 eV. The transitions between bands are smeared by 0.1 eV, and their lifetimes, which would smooth peaks and dips, are left out.", "A reflectance is a flat surface's at normal incidence, and the colour is that of its mirror reflection in daylight. They and ε are means over polarisations. The film is free-standing and has that mean ε, and the sunlight is AM1.5G. The sphere is far smaller than the wavelength, and a value for a range is a mean over photon energy.", "The lowest plasmon is taken as the first energy at which ε₁ rises through zero with an ε₂ under 2, or under 5 if that zero is sharp. The strongest peak of energy loss can lie far higher. Over 8 eV ε₁ often grazes zero, so the plasmon can be many eV wide, and another zero could have counted. Its energy hasn't been tested against measurement."], "structure": {"cell": {"a": 5.302, "c": 25.973}, "sites": [["Ca", "3a", 0, 0, 0], ["Y", "3a", 0, 0, 0.1237], ["Y", "3a", 0, 0, 0.5011], ["Y", "3a", 0, 0, 0.6275], ["Rh", "3a", 0, 0, 0.3131], ["Rh", "3a", 0, 0, 0.8131], ["Rh", "9b", 0.166, 0.834, 0.3971], ["Rh", "9b", 0.1672, 0.8328, 0.8957]], "relaxed_in": "r²SCAN", "starting_structure": "a calculated one from the Alexandria database"}, "values": {"unscreened_plasma_energy_of_free_electrons_eV": 4.11, "least_unscreened_plasma_energy_over_polarisations_eV": 4.01, "polarisation_of_plasmon_and_onset": "none, as they are those of the mean ε", "lowest_plasmon_eV": 9.81, "interband_onset_eV": null, "reflectance_percent": {"450 nm": 59, "550 nm": 61, "633 nm": 71, "650 nm": 72}, "permittivity_at_633_nm": {"ε1": -16, "ε2": 22}, "interband_ε2": {"0.5 eV": 56, "0.75 eV": 65, "1 eV": 58, "1.25 eV": 52, "1.5 eV": 53, "2 eV": 20, "3 eV": 15, "5 eV": 7.0}, "plasmonic_quality_−ε1/ε2_at_633_nm": 0.74, "colour_CIELAB": {"L*": 83, "a*": 6, "b*": 3, "C*": 7}, "sunlight_absorbed_by_an_opaque_piece_percent": 33, "daylight_through_a_10_nm_film_percent": 23, "width_of_hyperbolic_range_eV": 0.0, "absorption_of_a_small_sphere_in_water_um2_per_um3": {"400 to 700 nm": 14, "700 to 1350 nm": 2.7}, "mean_interband_ε2_from_800_to_2500_nm": 57}, "ground_state": {"method": "r²SCAN", "program": "dft", "energy_above_hull_meV_per_atom": 0, "magnetic_order": "none"}, "notes_on_the_results": {"notes": ["The free electrons' plasma energy is 4.11 eV (4.2 across c and 4.0 along c). The mean ε₁ first rises through zero at 0.60 eV, but with an ε₂ of 68 that is too damped to count as a plasmon. The lowest zero that is sharp, or has little loss, is the plasmon at 9.81 eV.", "The mean ε₂ of the transitions between bands is already over 1 at 0.3 eV, the lowest energy that is looked at, so no onset is given. A clear window, in which it stays under 1 just above the plasmon, is looked for only where the plasmon lies under 5 eV.", "The absorption of a small sphere of it in water has no strong, clear peak between 0.5 and 5 eV, but rises to 75 μm² per μm³ by 5 eV. The sphere's plasmon needs ε₁ near −3.5 and a small ε₂."]}, "run_times": {"this_property": ["r²SCAN single point with independent-particle optics (12 atoms, 256 k-points, 214 bands, k·p interpolation between the k-points): 3.2 min on 4 vCPUs (AMD EPYC)."]}}